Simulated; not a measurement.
{"formula": "BaNbO3", "space_group": "Pm-3m", "property": "lattice thermal conductivity", "of": {"temperature_K": 300}, "method": {"name": "the phonons' Boltzmann equation with three-phonon, four-phonon and isotope scattering but none by electrons, and wave-like tunnelling between branches, on forces from r²SCAN", "program": "The DFT code, phono3py 4.13 and FourPhonon 1.3, with our own scripts for the force constants", "known_error": "In our test on six metals, against the lattice's part in published calculations that have the electrons' scattering, three came within 15% and three were about 2 to 4 times too high, and four carbides and nitrides that we checked for their high values were 4 to 9 times too high."}, "notes": ["The crystal is taken as perfectly ordered, and any mixing of its elements on one kind of site, as in a solid solution, would usually lower the conductivity, and greatly if their masses differ widely.", "The conductivity is a mean over directions, for the perfect lattice as it is at 0 K, whether or not that survives to this temperature.", "The force constants were fitted to the forces in 74 randomly displaced supercells, without the long-range forces of Born charges, which need a gap.", "In r²SCAN the crystal has no gap, or one of under 0.1 eV. Heat that electrons carry, which is most of a good metal's, is left out, and so is their scattering of phonons. In our test, InAs, InSb and black phosphorus, whose calculated gaps are under 0.1 eV, came within 13% of their measured conductivities. Cu, TiC and θ-TaN came within 15% of the lattice's part in published calculations that have that scattering, but W was 4 times as high. Al was about 2 to 3.5 times as high as published even without it.", "The strongest bonds set the cubic forces' share, which says little of a loosely held atom.", "The carriers' medians are weighted by the heat that each mode carries, and that of the free path needn't be the product of the other two. These medians follow whichever modes still carry the heat, so more scattering can raise them.", "Branches are counted from the lowest at each wavevector.", "The phonons' mesh has 2,197 wavevectors, and a listed mode's share of the heat is that of all its equivalent wavevectors together. The modes nearest Γ also stand for the longer waves that the mesh misses, so their shares, and those of the lowest frequencies, depend on the mesh.", "Tunnelling between branches is in the conductivity, and is left out of the shares of the heat and of the medians. Tunnelling isn't calculated again for any figure in grains, with one isotope or without four-phonon scattering.", "The grains' walls are taken to scatter every phonon.", "The heat capacity and the diffusivity too are the vibrations' alone.", "The supercells' electrons are smeared by 0.2 eV, which weakens any anomaly that comes from the Fermi surface.", "Wavevectors q are in the reciprocal axes of the conventional cell."], "structure": {"cell": {"a": 4.1}, "sites": [["Ba", "1a", 0, 0, 0], ["Nb", "1b", 0.5, 0.5, 0.5], ["O", "3c", 0, 0.5, 0.5]], "relaxed_in": "r²SCAN", "starting_structure": "a calculated one from the Materials Project"}, "values": {"conductivity_W_per_m_K": 12, "isotopically_pure_conductivity_W_per_m_K": 12, "conductivity_in_100_nm_grains_W_per_m_K": 7.6, "lattice_thermal_diffusivity_mm2_per_s": 4.8, "isochoric_heat_capacity_MJ_per_m3_K": 2.45, "heat_carriers": {"median_free_path_nm": 27, "median_speed_km_per_s": 3.2, "median_lifetime_ps": 10, "percent_of_heat_capacity_that_carries_half_the_heat": 1.8}, "frequency_below_which_heat_is_carried_cm-1": {"50%": 83, "90%": 325}, "percent_of_heat_by_frequency_cm-1": {"0 to 50": 26, "50 to 100": 31, "100 to 150": 5, "150 to 200": 17, "200 to 250": 7, "250 to 300": 3, "300 to 350": 2, "350 to 400": 4, "400 to 450": 2, "over 450": 3}, "percent_of_heat_by_branch": {"1": 20, "2": 17, "3": 23, "4": 8, "5": 10, "6": 6, "7 to 15": 16}, "modes_that_carry_the_most_heat": [{"branch": 3, "at": "q = (1/13, 1/13, 0)", "equivalent_wavevectors": 12, "frequency_cm-1": 56, "speed_km_per_s": 5.8, "lifetime_ps": 51, "percent_of_heat": 7.7}, {"branch": 3, "at": "q = (1/13, 0, 0)", "equivalent_wavevectors": 6, "frequency_cm-1": 43, "speed_km_per_s": 6.3, "lifetime_ps": 54, "percent_of_heat": 5.7}, {"branch": 1, "at": "q = (1/13, 1/13, 0)", "equivalent_wavevectors": 12, "frequency_cm-1": 31, "speed_km_per_s": 3.5, "lifetime_ps": 72, "percent_of_heat": 3.8}, {"branch": 1, "at": "q = (2/13, 1/13, 0)", "equivalent_wavevectors": 24, "frequency_cm-1": 48, "speed_km_per_s": 3.2, "lifetime_ps": 50, "percent_of_heat": 3.5}, {"branch": 1, "at": "q = (1/13, 0, 0)", "equivalent_wavevectors": 6, "frequency_cm-1": 22, "speed_km_per_s": 3.5, "lifetime_ps": 91, "percent_of_heat": 2.9}, {"branch": 2, "at": "q = (1/13, 0, 0)", "equivalent_wavevectors": 6, "frequency_cm-1": 22, "speed_km_per_s": 3.5, "lifetime_ps": 91, "percent_of_heat": 2.9}, {"branch": 2, "at": "q = (1/13, 1/13, 0)", "equivalent_wavevectors": 12, "frequency_cm-1": 36, "speed_km_per_s": 3.6, "lifetime_ps": 41, "percent_of_heat": 2.4}, {"branch": 3, "at": "q = (1/13, 1/13, 1/13)", "equivalent_wavevectors": 8, "frequency_cm-1": 67, "speed_km_per_s": 5.5, "lifetime_ps": 28, "percent_of_heat": 2.2}], "heat_capacity_weighted_anharmonic_linewidth_percent_of_frequency": 1.3, "cubic_forces_at_classical_thermal_displacements_percent_of_harmonic": 13, "four_phonon_percent_of_heat_carrying_phonons_scattering": 3, "tunnelling_percent_of_conductivity": 1}, "ground_state": {"method": "r²SCAN", "program": "dft", "energy_above_hull_meV_per_atom": 0, "magnetic_order": "none"}, "notes_on_the_results": {"notes": ["The conductivity would be 3% higher without four-phonon scattering, and 2% lower in the relaxation-time approximation.", "Our own correction for the longest sound waves, which phono3py's mesh samples poorly, gives 11% of the conductivity.", "A separate calculation of its harmonic spectrum, by frozen waves, found no imaginary mode at its own wavevectors."]}, "run_times": {"this_property": ["Drawing of randomly displaced supercells: 1 s on 4 vCPUs (AMD EPYC).", "r²SCAN single point, 74 runs: from 6 s (20 atoms, 4×4×4 k-mesh) to 58 s (30 atoms, 120 k-points) on 16 vCPUs, summing to 26 min.", "r²SCAN single point, 4 runs (20 atoms, 54 k-points): 14 to 46 s each on 4 vCPUs, summing to 1.9 min.", "phono3py and FourPhonon, phonon Boltzmann transport with three-phonon scattering and randomly sampled four-phonon processes, after a fit of force constants to given forces (5 atoms, 2,197 three-phonon q-points): 96 s on 16 vCPUs (AMD EPYC).", "Together these used 7.4 vCPU-hours."]}}